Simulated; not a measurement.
{"formula": "Ca4Ag2Au5", "space_group": "P2/m", "property": "optical response and colour of a metal", "method": {"name": "r²SCAN", "program": "dft", "known_error": "In our tests on 21 metals, its reflectance near 633 nm missed the measured one by 4 percentage points in the median, but by 19 to 28 in copper, TiN and AuAl₂, and in an earlier test by 38 in VN."}, "notes": ["The spectrum is that of independent particles, without local fields or spin–orbit coupling. The free electrons' damping isn't calculated, but taken as 0.1 eV. The transitions between bands are smeared by 0.1 eV, and their lifetimes, which would smooth peaks and dips, are left out.", "A reflectance is a flat surface's at normal incidence, and the colour is that of its mirror reflection in daylight. They and ε are means over polarisations. The film is free-standing and has that mean ε, and the sunlight is AM1.5G. The sphere is far smaller than the wavelength, and a value for a range is a mean over photon energy.", "r²SCAN puts the filled d bands of Au too high, so any transitions from them begin too low, in a true metal by some tenths of an eV.", "The lowest plasmon is taken as the first energy at which ε₁ rises through zero with an ε₂ under 2, or under 5 if that zero is sharp. The strongest peak of energy loss can lie far higher. Over 8 eV ε₁ often grazes zero, so the plasmon can be many eV wide, and another zero could have counted. Its energy hasn't been tested against measurement."], "structure": {"cell": {"a": 7.551, "b": 3.975, "c": 8.538, "beta": 90.11}, "sites": [["Ca", "2m", 0.2364, 0, 0.6215], ["Ca", "2m", 0.2685, 0, 0.1272], ["Ag", "2n", 0.418, 0.5, 0.3649], ["Au", "1b", 0, 0.5, 0], ["Au", "2n", 0.0597, 0.5, 0.3423], ["Au", "2n", 0.3587, 0.5, 0.8807]], "relaxed_in": "r²SCAN", "starting_structure": "a calculated one from the Alexandria database"}, "values": {"unscreened_plasma_energy_of_free_electrons_eV": 4.76, "least_unscreened_plasma_energy_over_polarisations_eV": 4.43, "polarisation_of_plasmon_and_onset": "in the direction in which the crystal conducts best", "lowest_plasmon_eV": 8.43, "interband_onset_eV": null, "reflectance_percent": {"450 nm": 52, "550 nm": 57, "633 nm": 56, "650 nm": 56}, "permittivity_at_633_nm": {"ε1": -8.0, "ε2": 12}, "interband_ε2": {"0.5 eV": 59, "0.75 eV": 32, "1 eV": 20, "1.25 eV": 15, "1.5 eV": 15, "2 eV": 11, "3 eV": 5.5, "5 eV": 5.0}, "plasmonic_quality_−ε1/ε2_at_633_nm": 0.68, "colour_CIELAB": {"L*": 80, "a*": -1, "b*": 3, "C*": 4}, "sunlight_absorbed_by_an_opaque_piece_percent": 36, "daylight_through_a_10_nm_film_percent": 39, "width_of_hyperbolic_range_eV": 0.0, "absorption_of_a_small_sphere_in_water_um2_per_um3": {"400 to 700 nm": 26, "700 to 1350 nm": 9.6}, "mean_interband_ε2_from_800_to_2500_nm": 24}, "ground_state": {"method": "r²SCAN", "program": "dft", "energy_above_hull_meV_per_atom": 68, "magnetic_order": "none"}, "notes_on_the_results": {"notes": ["The free electrons' plasma energy is 4.76 eV (5.2 at 30° from a, 4.6 at 30° from c and 4.4 along b). The plasmon is given for light polarised in the direction in which the crystal conducts best. That polarisation's ε₁ first rises through zero at 4.32 eV, but with an ε₂ of 4.0 that is too damped to count as a plasmon. With such a loss a zero counts only if its width is under a fifth of its energy, and this one's width is more than that energy. The lowest zero that is sharp, or has little loss, is the plasmon at 8.43 eV.", "Up to 8 eV, the mean ε₂ of the transitions between bands has a local peak of 5.1 at 5.0 eV. For light polarised in the direction in which the crystal conducts best, the ε₂ of the transitions between bands is already over 1 at 0.3 eV, the lowest energy that is looked at, so no onset is given. A clear window, in which it stays under 1 just above the plasmon, is looked for only where the plasmon lies under 5 eV.", "At 633 nm, by axis, ε is −17 + 13i at 30° from a, −7.9 + 16i at 30° from c and 1.1 + 5.7i along b. Depending on the polarisation, the reflectance runs from 29 to 76%, a contrast of 46 points by the unrounded values.", "Between 0.5 and 5 eV, a small sphere of it in water absorbs with its most prominent peak at 3.52 eV, where its cross-section for each volume is 72 μm² per μm³ and ε is −2.5 + 3.5i for the polarisation that absorbs most. The sphere's plasmon needs ε₁ near −3.5 and a small ε₂.", "From 1.81 eV to 7.59 eV, ε₁ is negative for one polarisation and positive for another. But to count as hyperbolic it has to be larger in size than ε₂ in both, and no such range is 0.05 eV wide. Within that stretch it comes nearest at 3.65 eV, where ε is −2.5 + 4.3i at 38° from c and 2.3 + 4.1i along b."]}, "run_times": {"this_property": ["r²SCAN single point with independent-particle optics (11 atoms, 240 k-points, 120-point k-mesh for the optics, 180 bands, k·p interpolation between the k-points): 63 s on 16 vCPUs (Intel Xeon)."]}}